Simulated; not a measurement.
{"formula": "Ba3Sn2O7", "space_group": "I4/mmm", "property": "point defect", "of": {"defect": "F on O's site", "site": ["O", "4e", 0, 0, 0.3084]}, "method": {"name": "r²SCAN supercell at one k-point, searched from several starting structures in PBEsol, relaxed in VASP, given its energies by single points in our DFT code, corrected for its size, and set against HSE06's band edges", "program": "VASP 6.6.1 for the supercells' structures, with our DFT code for their energies, our DFT code for the band edges and the permittivity, and pydefect 0.10.1 for the correction", "known_error": "Twenty donors' levels were 0.15 eV from measured ones on average, but the seven deeper than 0.1 eV were 0.4 off and the worst 1.4; formation energies were 0.5 eV off for Schottky and Frenkel pairs, nearly all in halides, and a like calculation of neutral oxygen vacancies was 0.8 eV off. All those tests but the oxygen vacancies' had VASP's energies for the supercells, and not our DFT code's. The cells weren't relaxed again in our DFT code, which would usually change the energies only slightly."}, "notes": ["Charges from +1 to −1 were calculated, in a supercell of 108 atoms whose images lie 12.4 Å apart. There, at one mean-value k-point, away from Γ, VASP relaxed nine defect structures with PBEsol, and then, with r²SCAN, the best at each charge that the defect held. A relaxation stops, often at its first step in the second functional, once it is predicted to gain under 4 meV more in the first or 8 meV in the second, and that gain is counted. One that runs out of steps may have up to 50 meV left. The size correction (after Kumagai and Oba) uses a static permittivity of 14.0 to 18.8 by axis. Of three sites it is on the one that is lowest at a charge of +1, by 0.25 and 0.45 eV in PBEsol. Its other charges were started only there, and on another site its levels may differ.", "The remaining notes are on the crystal's structure and ground state.", "The gap in r²SCAN is typically 20 to 30% too narrow, by our tests."], "caution": "Some of these results are doubtful; see the notes after them.", "structure": {"cell": {"a": 4.148, "c": 21.564}, "sites": [["Ba", "2a", 0, 0, 0], ["Ba", "4e", 0, 0, 0.1853], ["Sn", "4e", 0, 0, 0.4038], ["O", "2b", 0, 0, 0.5], ["O", "4e", 0, 0, 0.3084], ["O", "8g", 0, 0.5, 0.0952]], "relaxed_in": "r²SCAN", "starting_structure": "a calculated one from the Open Quantum Materials Database"}, "values": {"host_band_gap_eV": 3.54, "stable_charges": [1, 0], "further_charges_may_be_stable": true, "transition_levels": [{"charges": "+1/0", "above_valence_band_eV": 3.52, "below_conduction_band_eV": 0.02, "kind": "shallow donor"}], "formation_energy_with_fermi_level_at_valence_band_top_eV": {"+1": -2.38, "0": 1.14}, "formation_energy_with_fermi_level_in_mid_gap_eV": -0.61, "growth_for_these_energies": {"favours_the_defect": "most", "chemical_potentials_from_elements_at_0_K_eV": {"F": -4.86, "O": -3.16}, "in_equilibrium_with": ["elemental Sn", "solid Ba₄Sn₃O₁₀ (structure by analogy)", "solid BaF₂ from the Materials Project"]}}, "ground_state": {"method": "r²SCAN", "program": "our DFT code", "energy_above_hull_meV_per_atom": 0, "magnetic_order": "none"}, "notes_on_the_results": {"notes": ["Aligned by the mean electrostatic potential, HSE06's valence-band top lies 0.83 eV below r²SCAN's, and its conduction-band bottom 0.12 eV above r²SCAN's, whose gap is 2.59 eV with the supercell's settings. These values leave out spin–orbit coupling, which hardly changes the ground state's gap. Unless it is said below, a deep level stays put while those edges move, so its depth changes by that edge's shift.", "The formation energies and levels are from single points in our DFT code with r²SCAN, at the same k-point, on the structures that VASP relaxed: the perfect cell's and the defect's at a charge of +1. The elements' energies are our DFT code's too, as the chemical potentials are. The structures, the spins, the orbitals that decide which states count and the band masses are VASP's. So are r²SCAN's own gap and band edges above.", "The level (+1/0) is shallow: no deeper state of its electron was found by a search that began in PBEsol, and a hydrogen-like model with a calculated band mass of 0.37 free-electron masses binds it by roughly 0.017 eV.", "At a charge of +1, it has 1 Sn at 2.23 Å and 5 Ba at 2.69 to 3.01 Å, where O had 1 Sn at 2.06 Å and 5 Ba at 2.65 to 2.94 Å.", "At a charge of −1 the extra electrons spread widely from each of the search's usual starting structures that settled in PBEsol, whose conduction band lies too low. So two distorted starting structures were relaxed again at a k-point where that band lies 0.77 eV higher. None gave a settled structure with those electrons localised in the gap. A DX centre isn't ruled out.", "F₂ and O₂ are taken as no richer than at 1000 K and 1 bar, and all else is at 0 K. With the Fermi level less than 2.38 eV above the valence-band top its energy is below zero, so it would form until it had pushed the Fermi level back.", "Only the nearest neighbours are listed, so longer bonds may be left out. HSE06 often makes so wide a gap too narrow, by a few tenths of an eV or, in the widest, by over 2 eV, so levels may lie further from one edge or both than is given, and one just inside the true gap may be missed. The edges' error also passes into the formation energies of charged states, and of those with a shallow or localised carrier."]}, "run_times": {"this_property": ["Our DFT code, r²SCAN single point, 3 runs: from 6 s (12 atoms, 64 k-points) to 2.1 min (108 atoms, 1 k-point, charged cell) on 4 vCPUs (Intel Xeon), summing to 2.7 min.", "Our DFT code, HSE06 single point with band energies (12 atoms, 64 k-points, bands at 1 k-point): 16 min on 16 vCPUs (Intel Xeon).", "Our DFT code, r²SCAN single point with band energies (12 atoms, 147 k-points, bands at 4 k-points): 6 s on 4 vCPUs (AMD EPYC).", "Our DFT code, r²SCAN DFPT Γ-point phonons, permittivity and Born charges with their ground state (12 atoms, 100 k-points, further k-points of its own for the field's response): 27 s on 16 vCPUs (AMD EPYC).", "pydefect, finite-size charge corrections, 9 runs: 2 to 3 s each on 4 vCPUs, summing to 19 s.", "Its runs, timed or not, include those on the perfect crystal, and any on an element, but not those behind its hull of competing phases."]}}